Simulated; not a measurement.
{"formula": "Cu2CdSiTe2S2", "space_group": "Fmm2", "property": "band gap under pressure", "method": {"name": "r²SCAN, from cells of slightly less and more volume with the shape and atoms relaxed, at 0 K", "program": "dft", "known_error": "In our tests of r²SCAN on nine mostly stiff crystals without moments, the gap's dE/d ln V was on average 1.0 eV from the measured one and its dE/dP 7 meV per GPa, though a soft crystal's error per GPa can be many times that."}, "notes": ["The slopes leave out spin–orbit coupling, which can change them.", "The remaining notes are on the crystal's structure and ground state.", "r²SCAN puts Cu's and Ag's filled d levels too high, so such a compound's gap is typically 0.6 to 1.1 eV too narrow, and can close."], "structure": {"cell": {"a": 8.194, "b": 8.265, "c": 11.006}, "sites": [["Cu", "8b", 0.25, 0.25, 0], ["Cd", "4a", 0, 0, 0.2079], ["Si", "4a", 0, 0, 0.7114], ["Te", "8c", 0, 0.231, 0.859], ["S", "8d", 0.2143, 0, 0.5947]], "relaxed_in": "r²SCAN", "starting_structure": "a calculated one from the Open Quantum Materials Database"}, "values": {"gap_slope_with_pressure_meV_per_GPa": 34.9, "gap_slope_with_log_volume_eV": -2.18, "least_direct_gap_slope_with_log_volume_eV": -1.42, "hydrostatic_bulk_modulus_GPa": 62.5}, "ground_state": {"method": "r²SCAN", "program": "dft", "energy_above_hull_meV_per_atom": 77, "band_gap_eV": 0.65, "band_gap_with_spin_orbit_eV": 0.63, "magnetic_order": "none"}, "notes_on_the_results": {"notes": ["With 2% less and more volume (steps of 0.02 in ln V), and the shape and atoms relaxed, the pressure changes by +1.31 and −1.19 GPa, which is a bulk modulus of 62.5 GPa. Each 1% of volume changes a by 0.32%, b by 0.31% and c by 0.38%.", "The r²SCAN gap changes by +43 meV when squeezed and by −44 meV when stretched, so dE/d ln V is −2.18 eV and dE/dP is 34.9 meV per GPa.", "The least direct gap changes by +29 meV when squeezed and by −28 meV when stretched, so its dE/d ln V is −1.42 eV and its dE/dP is 22.7 meV per GPa."]}, "run_times": {"this_property": ["r²SCAN relaxation in a fixed cell, 8 runs (8 atoms, 200 k-points): from 9 s (1 step) to 15 s (5 steps) on 16 vCPUs (AMD EPYC), summing to 98 s.", "r²SCAN single point with band energies, 3 runs (8 atoms, 128 k-points, bands at 51 k-points): 22 to 23 s each on 4 vCPUs (AMD EPYC), summing to 68 s.", "Together these used 31 vCPU-minutes."]}}